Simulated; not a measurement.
{"formula": "CoBi3", "space_group": "P2_1/c", "property": "relaxed structure and formation energy", "method": {"name": "r²SCAN+rVV10", "program": "dft", "known_error": "On crystals of molecules or chains in our tests, it missed measured formation enthalpies by 0.07 eV per atom and volumes by 3% on average. Its competing phases and elements may have used one too. Put on one zero, their energies agreed within 0.13 meV per atom in nine of ten, but about one magnetic run in fifty ended in another state."}, "notes": ["A learned potential took the relaxation's first steps, and DFT finished it. No distortion of lower symmetry was looked for, except any that an order of spins or orbitals brings, so the crystal may be unstable against one.", "The hull is built from a list of measured and predicted phases of these elements, in the same method. Most of those were relaxed by a learned potential and then loosely by DFT, which in a few left the potential's cell as it was.", "In our tests the cohesive energies of 22 transition metals missed by 0.4 eV per atom on average, and a compound carries its elements' errors in proportion.", "Without spin–orbit coupling, which lowers free atoms of Tl, Pb, Bi and Po, the cohesive energy is too high.", "The states at the Fermi level are averaged over about 0.1 eV.", "A label such as Bi1 counts that element's sites, in the structure's order.", "r²SCAN puts the magnetic metals Cr, Fe and Co too low in energy beside many of their compounds, so one that has been made can seem unstable, most of all where that element is among its competing phases. In our tests, the formation energies of CoSb, Co₂P, Zr₂Co, HfCo₂, FeGe, FeSi and Cr₃Si lay about 0.1 to 0.2 eV per atom above measured ones, but those of Pt's alloys with Cr or Fe (CrPt₃, FePt, FePt₃ and Fe₃Pt) lay about as far below.", "r²SCAN+rVV10 can give a metal moments that are too large, or that the real one lacks, and can choose the wrong order."], "caution": "Some of these results are doubtful; see the notes after them.", "values": {"formation_energy_eV_per_atom": 0.133, "energy_above_hull_meV_per_atom": 133, "cohesive_energy_eV_per_atom": 3.03, "band_gap_eV": 0.0, "states_at_fermi_level_per_eV_per_atom": 0.45, "unenhanced_sommerfeld_coefficient_mJ_per_K2_per_mol_of_atoms": 1.06, "density_g_per_cm3": 10.84, "volume_Å3_per_atom": 26.26, "magnetic_order": "antiferromagnetic", "kind_of_order_is_decided_in_this_method": true, "net_moment_μB_per_formula_unit": 0.0, "formation_energy_with_spin_orbit_eV_per_atom": 0.177, "band_gap_with_spin_orbit_eV": 0.0, "states_at_fermi_level_with_spin_orbit_per_eV_per_atom": 0.51, "dimensions_of_bonding": 1, "is_polar": false, "nearest_neighbours_Å": {"Co–Co": 2.59, "Co–Bi": 2.66}, "neighbours": {"Co": "2 Co at 2.59 and 2.61 Å and 7 Bi at 2.66 to 2.76 Å", "Bi1": "1 Co at 2.66 Å and 5 Bi at 3.35 to 3.43 Å", "Bi2": "3 Co (1 at 2.68, 1 at 2.71 and 1 at 2.76 Å) and 5 Bi (2 at 3.35, 2 at 3.38 and 1 at 3.40 Å)", "Bi3": "3 Co (1 at 2.67, 1 at 2.68 and 1 at 2.74 Å) and 5 Bi at 3.35 to 3.42 Å"}, "lowest_mixture_of_other_formulas": [{"formula": "Bi", "share_of_atoms": 0.75}, {"formula": "Co", "share_of_atoms": 0.25}], "energy_above_that_mixture_meV_per_atom": 133}, "structure": {"cell": {"a": 4.038, "b": 11.816, "c": 8.839, "beta": 94.97}, "sites": [["Co", "4e", 0.2347, 0.0223, 0.4116], ["Bi", "4e", 0.1738, 0.0971, 0.1273], ["Bi", "4e", 0.2598, 0.673, 0.0831], ["Bi", "4e", 0.2878, 0.0981, 0.7053]], "relaxed_in": "r²SCAN+rVV10", "before_relaxation": {"source": "a calculated one from the Materials Project", "space_group": "Pnma", "cell": {"a": 9.181, "b": 4.147, "c": 11.289}, "sites": [["Co", "4c", 0.0879, 0.25, 0.0217], ["Bi", "4c", 0.3043, 0.25, 0.3948], ["Bi", "4c", 0.3782, 0.25, 0.0878], ["Bi", "4c", 0.41, 0.25, 0.677]]}}, "measured": ["The measured superconducting critical temperature is 0.48 K, by resistivity and heat capacity, for the crystal whose published structure has space group Pnma (Tencé et al., Journal of Physics: Condensed Matter, 2014)."], "notes_on_the_results": {"notes": ["The values with spin–orbit coupling rest on a further run, with no atom moved and the spins started along c. All the others leave it out. In our tests on four compounds of Pb, formation energies lay 0.12 eV per atom below measured enthalpies on average without the coupling, and 0.03 below with it. The coupling's change in the states at the Fermi level is only rough, above all near a band's edge, since its tetrahedra aren't corrected for the bands' curvature.", "The crystal's relaxation began in space group Pnma with 16 atoms in the primitive cell, and didn't keep that symmetry.", "The strongest bonds, judged by their lengths, form chains, and the shortest contact between those is Bi–Bi at 3.43 Å.", "The formation energy is relative to ferromagnetic fcc Co (lower in r²SCAN+rVV10 than its usual form) and rhombohedral Bi.", "Another structure of this formula, one built by analogy with a form of CoSb₃, in space group Im-3, lies 12 meV per atom below the crystal. That structure has a formation energy of 0.121 eV per atom and 26.1 Å³ per atom, and is listed with 16 atoms in its primitive cell. On its own mesh of k-points, that structure's gap is zero in r²SCAN+rVV10.", "Another structure of this formula, one from the Materials Project in space group Pnma, lies 1 meV per atom above the crystal, which counts as a tie, and its volume is about 2% smaller."]}, "run_times": {"relaxation_and_ground_state": ["r²SCAN+rVV10 single point, 4 runs (16 atoms): from 21 s (84 k-points, light settings) to 90 s (30 k-points, spin-polarised) on 4 vCPUs (AMD EPYC), summing to 3.0 min.", "r²SCAN+rVV10 single point, 22 runs (light settings): from 7 s (16 atoms, 108 k-points) to 44 s (16 atoms, 84 k-points, spin-polarised) on 16 vCPUs (AMD EPYC), summing to 9.8 min.", "r²SCAN+rVV10 relaxation, 9 runs: from 23 s (16 atoms, 216 k-points, 3 steps) to 3.8 min (32 atoms, 72 k-points, spin-polarised, 11 steps) on 16 vCPUs (AMD EPYC), summing to 11 min.", "r²SCAN+rVV10 single point (16 atoms, 84 k-points, spin-polarised, light settings): 2.4 min on 16 vCPUs (AMD EPYC).", "r²SCAN+rVV10 single point with band energies (32 atoms, 120 k-points, bands at 86 k-points, spin-polarised): 2.5 min on 16 vCPUs (AMD EPYC).", "r²SCAN+rVV10 single point with density of states (32 atoms, 24 k-points, 192-point k-mesh for the density of states, spin-polarised): 80 s on 16 vCPUs (AMD EPYC).", "r²SCAN+rVV10+SOC single point with density of states (32 atoms, 24 k-points, 192-point k-mesh for the density of states): 56 min on 16 vCPUs (AMD EPYC).", "Together these used 22 vCPU-hours."]}}